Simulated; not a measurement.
{"formula": "Hf2FeRh", "space_group": "P4/mmm", "property": "Bader charges", "method": {"name": "r²SCAN, with Bader's analysis of the density", "program": "our DFT code", "known_error": "In our tests on over 100 crystals, our DFT code's and VASP's mean charges of an element differed by 0.01 e in the median, and by about 0.3 e at most, in perchlorates, where our DFT code's match a calculation with all the electrons."}, "notes": ["A Bader charge is not an oxidation state: in a salt it's usually smaller, and in an alloy it also counts how the atoms share the space.", "Our own script averages the atoms' charges, and gives any maximum of the density on a bond between two like atoms of a non-metal or metalloid to those atoms.", "Electrons between the atoms, as in an electride, count as an atom's unless the density has a maximum there.", "The values leave out spin–orbit coupling.", "The remaining notes are on the crystal's structure and ground state.", "r²SCAN puts the magnetic metals Cr, Fe and Co too low in energy beside many of their compounds, so one that has been made can seem unstable, most of all where that element is among its competing phases.", "r²SCAN can give a metal moments that are too large, or that the real one lacks, and can choose the wrong order."], "caution": "The crystal's structure or ground state is in some doubt; see the notes after the results.", "values": {"mean_charges_e": {"Hf": 1.43, "Fe": -1.05, "Rh": -1.82}, "mean_basin_volumes_Å3": {"Hf": 13.8, "Fe": 17.1, "Rh": 21.5}}, "structure": {"cell": {"a": 4.516, "c": 3.245}, "sites": [["Hf", "2e", 0, 0.5, 0.5], ["Fe", "1a", 0, 0, 0], ["Rh", "1c", 0.5, 0.5, 0]], "relaxed_in": "r²SCAN", "starting_structure": "a calculated one from the Alexandria database"}, "ground_state": {"method": "r²SCAN", "program": "our DFT code", "energy_above_hull_meV_per_atom": 40, "magnetic_order": "antiferromagnetic"}, "notes_on_the_results": {"notes": ["The remaining notes are on the crystal's structure and ground state.", "Another structure of this formula, one from Alexandria in space group P4/mmm too but with its atoms arranged differently, lies 25 meV per atom below the crystal."]}, "run_times": {"this_property": ["Our DFT code, r²SCAN single point with Bader charges (8 atoms, 648 k-points, spin-polarised): 80 s on 4 vCPUs (Intel Xeon)."]}}